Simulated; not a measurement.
{"material": "amorphous SiO₂/largely crystalline HfO₂ with an oxide layer of 50% Ga and 50% Y", "family": "dipole layers between amorphous silica and largely crystalline hafnia", "design": {"dopant": "Ga", "codopant": "Y", "share": 50}, "added_cations_1e14_per_cm2": {"Ga": 3.63, "Y": 3.63}, "method": "Learned potentials made this structure. NEP89 quenched the two films, and PET-MAD relaxed them, and then, with every mass set to 25 u, melted the middle of the stack at 5000 K, held it at 3200 K for 4.5 ps, cooled it to 1400 K in 9 ps and then to 100 K, and relaxed it. r²SCAN at 500 eV (PAW, Γ point, dipole correction) then relaxed it for up to 12 steps, towards 0.12 eV/Å. Atoms tagged 0 stayed where the potentials put them, and those tagged 2 moved as one body. The undoped stacks' and crystalline oxides' values were calculated beforehand in the DFT code, with the same PAW files. A threshold shift is the vacuum step of a blank, which is the same stack with a layer of HfO₂, less this stack's.", "check_against_measurements": "This method missed its check: for six elements, differences between mean shifts were 0.32 V off, where 0.25 was allowed and predicting no change gives 0.44. That supports a large change's direction, and not its size. The other quantities are unchecked. No measured shift was compared for Ga. Measured with Y alone, in other stacks: −0.14 V for 0.1 nm of its oxide, and −0.22 V for 0.7 nm (Zheng et al., IEEE Transactions on Electron Devices, 2022).", "limits": "There is no silicon channel, gate metal or fixed charge, and the layer was put at the interface by hand. The potentials have no explicit long-range electrostatics. PET-MAD's energies favour large dipoles more than r²SCAN's do, so it probably exaggerates differences between layers. The slab's free faces can set its gap. The melt's height is fixed by an assumed volume for each oxide, which the added thickness mostly repeats.", "note": "This is one small glass. Its step scatters from glass to glass by 0.6 to 1.2 V, depending on the layer, so only the mean of many is a prediction. A state's shares are as the DFT code divides it among the atoms, and another division would give other shares.", "zero_of_the_shifts": "The blank only adds HfO₂ to HfO₂, which should shift nothing, yet its vacuum step lies 0.26 ± 0.05 V from that of the stack with no layer, for an unknown cause. So the zero of these shifts is unsure by about that much, and those from the blank were mostly more negative than the measured ones. This layer's mean shift is negative from the blank and positive from the stack with no layer, so the calculation doesn't show which way it moves a threshold.", "threshold_shift_of_all_cells_V": {"mean": -0.249, "standard_error": 0.071, "cells": 126, "mean_from_the_stack_with_no_layer": 0.009}, "r2SCAN": {"vacuum_step_hafnia_less_silica_eV": -0.899, "slab_gap_eV": 4.028, "highest_filled_state_shares": {"O": 0.95, "Si": 0.0, "Hf": 0.04, "Ga": 0.0, "Y": 0.0}, "lowest_empty_state_shares": {"O": 0.57, "Si": 0.07, "Hf": 0.03, "Ga": 0.27, "Y": 0.06}, "threshold_shift_V": 0.131, "largest_force_left_eV_per_angstrom": 0.104, "dopants": {"Ga": {"effective_coordination_number": 3.9, "oxygen_bond_angstrom": 1.859, "share_of_its_oxygens_on_Si": 0.35, "share_of_its_oxygens_on_Hf": 0.65}, "Y": {"effective_coordination_number": 4.66, "oxygen_bond_angstrom": 2.217, "share_of_its_oxygens_on_Si": 0.47, "share_of_its_oxygens_on_Hf": 0.47}}, "Si_O_Si_bridges": 42, "oxygens_on_one_Si": 12, "O_O_bonds": 0}, "structure_from_the_learned_potentials": {"cell_angstrom": [10.5, 10.5, 29.0], "elements": "O Si Si O O Si Si O O Si O O O O O O Si Si O O O O O Si O O O O O Si O O Si Si Si O O O O O Si O Si O O Si O Si O O O O O O Si Si Si O Si O Si O O O O O Si Si Si O O O O O Hf O O O O O Hf O Hf O Hf O O O O Hf O O O O O Hf O Hf Hf O Hf O O Hf Hf O O O O Hf O O Hf O O Hf Hf O Hf Hf O Hf Hf O O O Hf O O O O Hf O Hf O O Hf Hf O O O O O O O Ga O O Ga Ga Y O O O O Y O O Y Ga O O Y O", "tags": "10001001011011011111001100001111101001110010110010011001110010110010011122221221212122121122222112222121121211221221121211111121211221122211111111111111111111111111", "positions_angstrom": [[2.126, 2.72, 10.81], [0.858, 0.258, 6.545], [0.683, 7.931, 6.197], [0.767, 7.976, 7.827], [5.512, 2.617, 12.542], [5.648, 7.048, 6.451], [1.409, 3.101, 6.61], [5.165, 5.984, 12.752], [6.904, 7.275, 5.399], [3.166, 10.353, 10.242], [1.321, 1.821, 13.114], [8.52, 2.298, 8.072], [4.506, 9.529, 10.006], [7.1, 1.778, 10.406], [2.857, 6.079, 7.917], [0.59, 9.87, 12.318], [0.961, 5.752, 11.577], [6.587, 1.646, 11.952], [1.685, 6.694, 12.616], [2.119, 9.142, 9.962], [10.346, 3.455, 6.352], [1.143, 9.414, 5.663], [3.101, 3.86, 13.142], [9.857, 10.1, 11.268], [4.306, 6.373, 5.796], [8.108, 4.556, 6.851], [7.948, 8.412, 7.484], [8.141, 2.042, 5.599], [8.611, 9.393, 11.957], [7.922, 2.83, 9.522], [8.852, 3.766, 10.594], [1.963, 5.601, 10.282], [5.723, 6.468, 11.33], [8.178, 8.204, 5.863], [5.899, 9.428, 10.735], [1.36, 10.481, 8.068], [1.685, 6.778, 5.669], [3.365, 1.177, 9.298], [6.893, 9.445, 9.496], [0.693, 4.23, 12.226], [8.206, 0.493, 6.153], [6.148, 6.028, 7.6], [8.571, 3.771, 15.12], [6.993, 0.261, 7.248], [9.937, 6.166, 11.172], [1.833, 0.184, 12.917], [1.627, 2.932, 8.197], [8.802, 3.104, 6.676], [10.078, 9.424, 9.799], [5.395, 8.51, 7.181], [6.852, 3.969, 9.102], [2.821, 2.263, 15.537], [4.614, 6.234, 10.146], [9.749, 0.4, 6.667], [2.838, 5.842, 6.323], [2.746, 2.677, 9.341], [8.643, 5.442, 10.563], [7.213, 5.822, 11.231], [6.639, 9.308, 7.916], [1.596, 1.596, 5.977], [1.926, 3.162, 12.32], [2.412, 4.269, 6.037], [6.004, 8.069, 11.59], [9.823, 1.241, 11.095], [9.667, 7.594, 5.674], [8.064, 9.692, 5.158], [3.32, 5.508, 9.389], [0.899, 9.18, 8.918], [7.376, 5.182, 8.168], [8.511, 5.947, 9.025], [9.793, 3.06, 14.214], [3.762, 3.941, 9.216], [4.557, 6.512, 22.031], [4.227, 8.261, 23.842], [3.078, 10.011, 23.416], [7.036, 4.762, 23.795], [5.985, 9.866, 17.946], [9.48, 8.264, 23.839], [7.079, 10.015, 21.836], [1.793, 5.122, 15.325], [0.415, 1.262, 22.309], [6.098, 7.069, 17.923], [5.672, 4.761, 22.317], [2.991, 9.849, 18.097], [3.082, 3.011, 23.413], [1.784, 4.767, 23.792], [5.668, 2.611, 17.767], [7.084, 6.506, 21.834], [4.931, 5.072, 15.142], [9.721, 7.978, 18.472], [4.555, 3.012, 22.023], [4.553, 10.014, 22.031], [9.806, 6.515, 22.026], [1.782, 1.262, 23.782], [9.479, 4.767, 23.842], [1.749, 9.784, 19.677], [8.661, 5.982, 18.991], [8.335, 6.512, 23.419], [5.67, 1.264, 22.32], [9.477, 1.257, 23.837], [8.333, 3.013, 23.424], [0.695, 6.422, 18.049], [1.829, 3.016, 21.829], [4.924, 3.01, 19.498], [6.742, 1.214, 16.762], [7.085, 3.012, 21.838], [10.003, 2.82, 18.954], [9.805, 3.016, 22.034], [0.847, 1.111, 20.15], [4.377, 8.3, 18.309], [9.799, 10.012, 22.021], [7.038, 8.261, 23.788], [1.043, 3.012, 15.714], [1.829, 10.009, 21.829], [1.834, 6.511, 21.829], [1.664, 3.01, 19.678], [6.893, 6.57, 19.695], [4.224, 1.266, 23.842], [6.765, 8.37, 16.433], [3.081, 6.511, 23.417], [6.012, 0.059, 11.915], [6.981, 10.12, 19.693], [2.161, 6.335, 19.783], [7.855, 4.889, 14.227], [1.459, 3.911, 17.635], [7.497, 10.096, 15.636], [0.42, 4.766, 22.315], [4.578, 8.579, 16.259], [1.786, 8.264, 23.786], [8.137, 0.74, 18.384], [0.137, 9.804, 18.342], [8.333, 10.011, 23.418], [7.035, 1.266, 23.797], [9.955, 4.66, 18.308], [5.739, 8.338, 20.146], [4.226, 4.757, 23.836], [0.419, 8.265, 22.311], [5.667, 8.263, 22.317], [5.238, 1.002, 15.442], [5.825, 1.274, 20.223], [5.896, 4.844, 20.11], [3.159, 4.533, 19.809], [3.105, 8.14, 19.956], [0.61, 8.097, 20.173], [2.343, 10.07, 14.269], [6.333, 5.866, 14.284], [0.246, 1.524, 16.621], [7.518, 2.688, 15.667], [2.11, 5.601, 16.999], [9.96, 1.078, 18.22], [7.316, 9.571, 13.538], [3.255, 1.975, 19.243], [6.764, 7.638, 14.547], [9.525, 4.293, 16.354], [3.005, 0.295, 11.789], [3.206, 5.976, 13.909], [7.858, 1.49, 12.969], [8.654, 7.884, 16.865], [4.722, 2.963, 14.563], [9.53, 2.257, 12.569], [8.222, 8.481, 19.66], [0.601, 4.863, 20.153], [3.384, 0.062, 16.044], [3.291, 6.558, 17.952]]}, "structure_after_r2SCAN": {"cell_angstrom": [10.5, 10.5, 29.0], "elements": "O Si Si O O Si Si O O Si O O O O O O Si Si O O O O O Si O O O O O Si O O Si Si Si O O O O O Si O Si O O Si O Si O O O O O O Si Si Si O Si O Si O O O O O Si Si Si O O O O O Hf O O O O O Hf O Hf O Hf O O O O Hf O O O O O Hf O Hf Hf O Hf O O Hf Hf O O O O Hf O O Hf O O Hf Hf O Hf Hf O Hf Hf O O O Hf O O O O Hf O Hf O O Hf Hf O O O O O O O Ga O O Ga Ga Y O O O O Y O O Y Ga O O Y O", "tags": "10001001011011011111001100001111101001110010110010011001110010110010011122221221212122121122222112222121121211221221121211111121211221122211111111111111111111111111", "positions_angstrom": [[2.095, 2.64, 10.801], [0.858, 0.258, 6.545], [0.683, 7.931, 6.197], [0.767, 7.976, 7.827], [5.533, 2.391, 12.659], [5.648, 7.048, 6.451], [1.409, 3.101, 6.61], [5.108, 5.822, 12.765], [6.904, 7.275, 5.399], [3.198, 10.321, 10.226], [1.241, 1.639, 13.054], [8.52, 2.298, 8.072], [4.535, 9.485, 10.012], [7.144, 1.781, 10.48], [2.857, 6.079, 7.917], [0.687, 9.645, 12.312], [0.946, 5.62, 11.608], [6.659, 1.504, 12.023], [1.719, 6.498, 12.669], [2.14, 9.129, 9.935], [10.346, 3.455, 6.352], [1.143, 9.414, 5.663], [3.047, 3.64, 13.198], [9.89, 9.888, 11.344], [4.306, 6.373, 5.796], [8.108, 4.556, 6.851], [7.948, 8.412, 7.484], [8.141, 2.042, 5.599], [8.689, 9.144, 12.08], [7.921, 2.826, 9.532], [8.909, 3.756, 10.488], [1.922, 5.51, 10.278], [5.686, 6.335, 11.36], [8.178, 8.204, 5.863], [5.917, 9.312, 10.745], [1.36, 10.481, 8.068], [1.685, 6.778, 5.669], [3.391, 1.147, 9.284], [6.906, 9.375, 9.501], [0.652, 4.099, 12.249], [8.206, 0.493, 6.153], [6.148, 6.028, 7.6], [8.484, 3.472, 15.238], [6.993, 0.261, 7.248], [9.93, 6.092, 11.226], [1.88, 0.034, 12.904], [1.627, 2.932, 8.197], [8.802, 3.104, 6.676], [10.084, 9.317, 9.826], [5.395, 8.51, 7.181], [6.852, 3.969, 9.102], [2.661, 2.054, 15.622], [4.584, 6.169, 10.158], [9.749, 0.4, 6.667], [2.838, 5.842, 6.323], [2.739, 2.636, 9.342], [8.64, 5.396, 10.565], [7.194, 5.709, 11.27], [6.639, 9.308, 7.916], [1.596, 1.596, 5.977], [1.867, 3.02, 12.327], [2.412, 4.269, 6.037], [5.988, 7.945, 11.601], [9.813, 1.024, 11.218], [9.667, 7.594, 5.674], [8.064, 9.692, 5.158], [3.288, 5.462, 9.391], [0.899, 9.18, 8.918], [7.376, 5.182, 8.168], [8.467, 5.978, 9.053], [9.783, 2.777, 14.407], [3.752, 3.9, 9.218], [4.285, 6.201, 22.174], [3.955, 7.951, 23.985], [2.806, 9.701, 23.56], [6.764, 4.451, 23.939], [5.798, 9.582, 18.059], [9.208, 7.954, 23.983], [6.806, 9.704, 21.98], [1.704, 4.873, 15.444], [0.143, 0.951, 22.453], [5.863, 6.798, 18.047], [5.399, 4.45, 22.461], [2.775, 9.575, 18.265], [2.809, 2.701, 23.557], [1.512, 4.456, 23.936], [5.66, 2.37, 17.983], [6.812, 6.195, 21.978], [4.894, 4.764, 15.143], [9.446, 7.689, 18.627], [4.282, 2.701, 22.166], [4.281, 9.704, 22.175], [9.534, 6.205, 22.17], [1.51, 0.951, 23.926], [9.207, 4.456, 23.986], [1.51, 9.445, 19.822], [8.397, 5.687, 19.12], [8.062, 6.202, 23.563], [5.397, 0.953, 22.464], [9.205, 0.947, 23.981], [8.061, 2.702, 23.568], [0.433, 6.173, 18.173], [1.557, 2.705, 21.973], [4.761, 2.709, 19.646], [6.624, 0.943, 16.917], [6.813, 2.702, 21.981], [9.779, 2.55, 19.091], [9.533, 2.705, 22.177], [0.624, 0.808, 20.242], [4.141, 8.019, 18.452], [9.527, 9.701, 22.164], [6.766, 7.951, 23.931], [0.91, 2.778, 15.944], [1.557, 9.698, 21.972], [1.561, 6.201, 21.973], [1.466, 2.744, 19.815], [6.639, 6.286, 19.829], [3.952, 0.956, 23.985], [6.506, 8.097, 16.522], [2.809, 6.2, 23.561], [6.115, -0.091, 11.93], [6.751, 9.81, 19.832], [1.918, 6.041, 19.949], [7.793, 4.561, 14.287], [1.256, 3.714, 17.806], [7.239, 9.814, 15.679], [0.148, 4.455, 22.458], [4.33, 8.31, 16.384], [1.514, 7.953, 23.93], [7.98, 0.405, 18.559], [-0.077, 9.465, 18.473], [8.06, 9.701, 23.562], [6.763, 0.956, 23.94], [9.719, 4.386, 18.47], [5.477, 8.053, 20.274], [3.954, 4.447, 23.98], [0.147, 7.955, 22.455], [5.395, 7.952, 22.461], [5.039, 0.814, 15.713], [5.554, 0.938, 20.366], [5.648, 4.557, 20.25], [2.913, 4.271, 20.036], [2.864, 7.843, 20.113], [0.354, 7.779, 20.322], [2.42, 9.98, 14.266], [6.285, 5.562, 14.273], [0.225, 1.24, 16.882], [7.459, 2.361, 15.782], [1.841, 5.414, 17.124], [9.82, 0.779, 18.444], [7.27, 9.236, 13.588], [3.055, 1.784, 19.222], [6.628, 7.346, 14.623], [9.373, 4.043, 16.49], [3.046, 0.239, 11.783], [3.144, 5.728, 14.039], [7.891, 1.302, 13.074], [8.384, 7.645, 17.016], [4.599, 2.668, 14.623], [9.621, 1.891, 12.794], [7.973, 8.162, 19.857], [0.344, 4.586, 20.288], [3.177, -0.132, 16.229], [3.055, 6.282, 18.109]]}, "run_times": ["melt and quench of 2 cells with the learned potential PET-MAD, 64 runs (164 atoms): 1,965 to 5,488 s each on 4 vCPUs (AMD EPYC, Intel Xeon).", "r²SCAN relaxation, 127 runs (164 atoms): 103 to 983 s each on 16 vCPUs (AMD EPYC, Intel Xeon).", "HSE06 single point, 4 runs (164 atoms): 441 to 606 s each on 16 vCPUs (AMD EPYC)."]}